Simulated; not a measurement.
{"formula": "SiC", "space_group": "F-43m", "property": "a first look at the phonon spectrum and its stability", "method": {"name": "harmonic phonons in a learned potential, starting from the crystal as relaxed in r²SCAN", "program": "the learned potential PET-MAD", "settings": {"potential": "PET-MAD"}, "run_in": "PET-MAD", "by_quantity": ["standard entropy: PET-MAD, harmonic, on a structure that the potential relaxed and DFT didn't, at 298 K", "heat capacity: PET-MAD, harmonic, at constant volume, on a structure that the potential relaxed and DFT didn't, at 298 K", "highest phonon at Γ without LO–TO splitting: PET-MAD, harmonic, on a structure that the potential relaxed and DFT didn't"], "in_general": "The potential, and not DFT, relaxes the crystal. Force constants come from moving each atom in a supercell. A potential has no electric fields or spins, so the LO–TO splitting is missing. In PET-MAD, 14 of 217 non-magnetic crystals known at room temperature have imaginary modes, and nine in ten of the stable ones' entropies lie within 8% of measured ones (CRC Handbook; Robie and Hemingway, 1995). The potential gives the forces, and no DFT is run. Our own scripts relax the crystal, and find the force constants and frequencies at the calculated wavevectors. phonopy interpolates, and the scripts sum over its modes."}, "notes": ["Harmonic phonons in the learned potential PET-MAD, which learned r²SCAN, from moving each atom in a supercell at least 15 Å across. The potential itself relaxed the crystal, to 10.35 Å³ per atom, and every value here is for that structure, which DFT didn't relax. The potential has no electric fields, so a polar insulator's LO–TO splitting is missing, and the top of its spectrum may be too low.", "Dispersion: every mode's frequency in cm⁻¹ along three lines from Γ, in the reciprocal axes of the conventional cell, up to the wave that doubles the primitive cell. A point with * is interpolated."], "values": {"has_no_imaginary_phonon_by_a_learned_potential": true, "lowest_optical_phonon_at_Γ_(negative_if_imaginary)_by_a_learned_potential_in_cm⁻¹": 755, "highest_phonon_at_Γ_without_the_LO_shift_by_a_learned_potential_in_cm⁻¹": 755, "lowest_phonon_among_the_waves_that_double_the_cell_(negative_if_imaginary)_by_a_learned_potential_in_cm⁻¹": 258, "most_imaginary_phonon_(negative_or_0_if_there_is_none)_by_a_learned_potential_in_cm⁻¹": 0, "top_of_the_phonon_spectrum_by_a_learned_potential_in_cm⁻¹": 917, "mean_phonon_frequency_by_a_learned_potential_in_cm⁻¹": 577, "ratio_of_the_lowest_phonon_gap's_upper_edge_to_its_lower_(1_if_there_is_no_gap)_by_a_learned_potential": 1.2, "zero-point_energy_by_a_learned_potential_in_meV_per_atom": 107.4, "vibrational_entropy_at_298_K_by_a_learned_potential_in_J/(K·mol_of_atoms)": 8.7, "harmonic_heat_capacity_at_298_K_by_a_learned_potential_in_J/(K·mol_of_atoms)": 13.8}, "structure": {"cell": {"a": 4.356}, "sites": [["Si", "4a", 0, 0, 0], ["C", "4c", 0.25, 0.25, 0.25]], "relaxed_in": "r²SCAN", "starting_structure": "a measured one from the Crystallography Open Database"}, "notes_on_the_results": {"notes": ["Stability: no mode is imaginary at the wavevectors that were calculated, and the interpolation finds none between them, though it can miss a weak instability to a uniform strain.", "At Γ the optical modes are at 755 (×3) cm⁻¹. The whole spectrum's top is 917 cm⁻¹.", "On the zone's boundary, where a wave doubles the cell, the lowest mode at each point is 258 cm⁻¹ at L and 365 cm⁻¹ at X. The softest has 75% of its kinetic energy on Si and 25% on C, and moves the atoms mostly across the wavevector. Si moves furthest.", "Branches, with each element's share of their kinetic energy: 3 from 0 to 603 cm⁻¹ (84% Si, 16% C); 3 from 723 to 917 cm⁻¹ (84% C, 16% Si). The gap between them is 120 cm⁻¹ wide, and the frequency of its upper edge is 1.20 times that of its lower edge.", "The mean frequency is 577 cm⁻¹. By element it is 448 for Si and 707 for C. At 298 K the root-mean-square displacement along one axis is 0.051 Å for Si and 0.055 Å for C.", "The zero-point energy is 107.4 meV per atom, and the vibrational free energy, with it, is 98 meV per atom at 298 K, 50 at 600 K and −63 at 1000 K. At 298 K the entropy is 8.7 and the heat capacity at constant volume 13.8 J/(K·mol of atoms), which is 55% of 3R. These leave out anharmonicity, thermal expansion and any part of the electrons or spins.", "Along (ζ, 0, 0), ζ = 0: 0 (×3), 755 (×3); ζ = 1/4*: 165 (×2), 192, 761 (×2), 856; ζ = 1/2: 272 (×2), 386, 752 (×2), 893; ζ = 3/4*: 340 (×2), 537, 744 (×2), 840; ζ = 1: 365 (×2), 603, 740 (×2), 806.", "Along (ζ, ζ, 0), ζ = 0: as above; ζ = 1/4: 156, 218, 300, 749, 756, 910; ζ = 1/2: 280, 388, 478, 736, 753, 851; ζ = 3/4: 347, 441, 547, 735, 735, 823; ζ = 1: 365 (×2), 603, 740 (×2), 806.", "Along (ζ, ζ, ζ), ζ = 0: as above; ζ = 1/8*: 117 (×2), 203, 756 (×2), 849; ζ = 1/4*: 197 (×2), 379, 754 (×2), 902; ζ = 3/8*: 241 (×2), 534, 746 (×2), 837; ζ = 1/2: 258 (×2), 590, 741 (×2), 815."]}, "run_times": {"this_calculation": ["The learned potential PET-MAD, relaxation, and finite-displacement phonons in a supercell (256 atoms, 12 displacements): 29 s on 4 vCPUs (AMD EPYC).", "phonopy, phonon spectrum and thermal properties from given force constants (2 atoms): 2 s on 4 vCPUs (AMD EPYC).", "phonopy, phonon dispersion from given force constants (2 atoms): 2 s on 4 vCPUs (AMD EPYC).", "Together these used 2.2 vCPU-minutes."]}}